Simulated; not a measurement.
{"formula": "Zr3PdPt2In2Ga", "space_group": "Amm2", "property": "relaxed structure and formation energy", "method": {"name": "r²SCAN", "program": "dft", "known_error": "On alloys and other crystals with few anions or none in our tests, it missed measured formation enthalpies by 0.05 eV per atom and volumes by 1.5% on average. Its competing phases and elements may have used one too. Put on one zero, their energies agreed within 0.13 meV per atom in nine of ten, but about one magnetic run in fifty ended in another state."}, "notes": ["A learned potential took the relaxation's first steps, and DFT finished it. No distortion of lower symmetry was looked for, except any that an order of spins or orbitals brings, so the crystal may be unstable against one.", "The values with spin–orbit coupling rest on a further run, with no atom moved. All the others leave it out.", "The hull is built from a list of measured and predicted phases of these elements, in the same method. Most of those were relaxed by a learned potential and then loosely by DFT, which in a few left the potential's cell as it was.", "In our tests the cohesive energies of 22 transition metals missed by 0.4 eV per atom on average, and a compound carries its elements' errors in proportion.", "The states at the Fermi level are averaged over about 0.1 eV.", "A label such as Zr1 counts that element's sites, in the structure's order.", "Our list of phases has no other structure of this formula, so none was compared."], "structure": {"cell": {"a": 3.603, "b": 12.807, "c": 7.349}, "sites": [["Zr", "2a", 0, 0, 0], ["Zr", "4d", 0, 0.1974, 0.3806], ["Pd", "2a", 0, 0, 0.5637], ["Pt", "4e", 0.5, 0.1642, 0.0941], ["In", "4e", 0.5, 0.1298, 0.7196], ["Ga", "2b", 0.5, 0, 0.3181]], "relaxed_in": "r²SCAN", "before_relaxation": {"source": "a calculated one from the Open Quantum Materials Database", "space_group": "Amm2", "cell": {"a": 3.608, "b": 12.943, "c": 7.406}, "sites": [["Zr", "2a", 0, 0, 0], ["Zr", "4d", 0, 0.1969, 0.3818], ["Pd", "2a", 0, 0, 0.5672], ["Pt", "4e", 0.5, 0.1638, 0.0943], ["In", "4e", 0.5, 0.131, 0.7206], ["Ga", "2b", 0.5, 0, 0.3195]]}}, "values": {"formation_energy_eV_per_atom": -0.905, "energy_above_hull_meV_per_atom": 1, "cohesive_energy_eV_per_atom": 5.37, "band_gap_eV": 0.0, "states_at_fermi_level_per_eV_per_atom": 0.26, "unenhanced_sommerfeld_coefficient_mJ_per_K2_per_mol_of_atoms": 0.61, "density_g_per_cm3": 10.47, "volume_Å3_per_atom": 18.84, "magnetic_order": "none", "formation_energy_with_spin_orbit_eV_per_atom": -0.903, "band_gap_with_spin_orbit_eV": 0.0, "states_at_fermi_level_with_spin_orbit_per_eV_per_atom": 0.26, "dimensions_of_bonding": 3, "is_polar": true, "nearest_neighbours_Å": {"Pd–Ga": 2.55, "Pt–Ga": 2.67, "Pd–In": 2.71, "Zr–Pt": 2.8}, "neighbours": {"Zr1": "4 Pt at 2.85 Å, 2 Ga at 2.95 Å, 4 In at 3.20 Å, 1 Pd at 3.21 Å and 2 Zr at 3.60 Å", "Zr2": "4 Pt (2 at 2.80 and 2 at 2.98 Å), 1 Pd at 2.86 Å, 4 In (2 at 3.09 and 2 at 3.19 Å), 2 Ga at 3.14 Å and 2 Zr at 3.60 Å", "Pd": "2 Ga at 2.55 Å, 4 In at 2.71 Å and 3 Zr (2 at 2.86 and 1 at 3.21 Å)", "Pt": "1 Ga at 2.67 Å, 2 In at 2.79 Å and 6 Zr (2 at 2.80, 2 at 2.85 and 2 at 2.98 Å)", "In": "2 Pd at 2.71 Å, 2 Pt at 2.79 Å, 6 Zr (2 at 3.09, 2 at 3.19 and 2 at 3.20 Å) and 1 In at 3.33 Å", "Ga": "2 Pd at 2.55 Å, 2 Pt at 2.67 Å and 6 Zr (2 at 2.95 and 4 at 3.14 Å)"}, "shortest_distances_of_other_pairs_Å": {"In–Ga": 3.39, "Pd–Pd": 3.6, "Pt–Pt": 3.6, "Ga–Ga": 3.6}, "lowest_mixture_of_other_formulas": [{"formula": "Zr3PdPt2In3", "space_group": "P-62m", "share_of_atoms": 0.5, "formation_energy_eV_per_atom": -0.863, "structure_is_from": "OQMD"}, {"formula": "ZrPtGa", "space_group": "P-62c", "share_of_atoms": 0.333, "formation_energy_eV_per_atom": -1.08, "structure_is_from": "the Materials Project"}, {"formula": "ZrPdIn", "space_group": "P-62c", "share_of_atoms": 0.167, "formation_energy_eV_per_atom": -0.683, "structure_is_from": "our own calculations"}], "energy_above_that_mixture_meV_per_atom": 1}, "notes_on_the_results": {"notes": ["The formation energy is relative to ω-Zr (lower in r²SCAN than its usual form), fcc Pd (ferromagnetic in r²SCAN, unlike the real metal; the moments lower that metal by about 10 meV per Pd atom), fcc Pt, tetragonal In and α-Ga.", "No lower state came from starting with parallel spins."]}, "run_times": {"relaxation_and_ground_state": ["The learned potential PET-MAD, first guess at the structure, which DFT may not use (9 atoms): 17 s on 4 vCPUs (Intel Xeon).", "r²SCAN single point, 5 runs (9 atoms): from 19 s (180 k-points, light settings) to 46 s (540 k-points) on 4 vCPUs (AMD EPYC), summing to 2.6 min.", "r²SCAN relaxation (9 atoms, 210 k-points, 5 steps): 14 s on 16 vCPUs (AMD EPYC).", "r²SCAN single point with band energies (9 atoms, 256 k-points, bands at 226 k-points): 20 s on 16 vCPUs (AMD EPYC).", "r²SCAN single point with density of states (9 atoms, 128 k-points, 1,024-point k-mesh for the density of states): 14 s on 16 vCPUs (AMD EPYC).", "r²SCAN+SOC single point with density of states (9 atoms, 128 k-points, 1,024-point k-mesh for the density of states): 55 s on 16 vCPUs (AMD EPYC).", "Together these used 39 vCPU-minutes."]}}